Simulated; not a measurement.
{"formula": "CuZn2GaSe4", "space_group": "I-42m", "property": "point defect", "of": {"defect": "F on Se's site"}, "method": {"name": "r²SCAN supercell at one k-point, searched from several starting structures in PBEsol, corrected for its size, and set against HSE06's band edges", "program": "VASP 6.6.1, with our DFT code for the band edges and the permittivity, and pydefect 0.10.1 for the correction", "known_error": "Twenty donors' levels were 0.15 eV from measured ones on average, but the seven deeper than 0.1 eV were 0.4 off and the worst 1.4; formation energies were 0.5 eV off for Schottky and Frenkel pairs, nearly all in halides, and a like calculation of neutral oxygen vacancies was 0.8 eV off."}, "notes": ["Charges from +1 to −1 were calculated, in a supercell of 48 atoms whose images lie 10.5 Å apart. There, at one mean-value k-point, away from Γ, VASP relaxed eleven defect structures with PBEsol, and then, with r²SCAN, the best at each charge that the defect held. A relaxation stops, often at its first step in the second functional, once it is predicted to gain under 4 meV more in the first or 8 meV in the second, and that gain is counted. One that runs out of steps may have up to 50 meV left. The size correction (after Kumagai and Oba) uses a static permittivity of 10.3 to 10.5 by axis.", "F₂ is taken as no richer than at 1000 K and 1 bar, and all else is at 0 K.", "Only the nearest neighbours are listed, so longer bonds may be left out.", "The remaining notes are on the crystal's structure and ground state.", "r²SCAN puts Cu's and Ag's filled d levels too high, so such a compound's gap is typically 0.6 to 1.1 eV too narrow, and can close."], "structure": {"cell": {"a": 5.641, "c": 11.197}, "sites": [["Cu", "2a", 0, 0, 0], ["Zn", "4d", 0, 0.5, 0.25], ["Ga", "2b", 0, 0, 0.5], ["Se", "8i", 0.2492, 0.2492, 0.1226]], "relaxed_in": "r²SCAN", "starting_structure": "a calculated one from the Materials Project"}, "values": {"host_band_gap_eV": 1.8, "stable_charges": [1, -1], "transition_levels": [{"charges": "+1/-1", "above_valence_band_eV": 1.32, "below_conduction_band_eV": 0.48}], "formation_energy_with_fermi_level_at_valence_band_top_eV": {"+1": 0.73, "0": 2.19, "-1": 3.37}, "formation_energy_with_fermi_level_in_mid_gap_eV": 1.63, "growth_for_these_energies": {"favours_the_defect": "most", "chemical_potentials_from_elements_at_0_K_eV": {"F": -3.7, "Se": -0.9}, "in_equilibrium_with": ["elemental Cu", "solid ZnSe from the Materials Project", "solid CuGaSe₂ from the Materials Project", "solid GaF₃ from the Materials Project", "solid ZnGa₂Se₄ from the Materials Project"]}}, "ground_state": {"method": "r²SCAN", "program": "our DFT code", "energy_above_hull_meV_per_atom": 4, "magnetic_order": "none"}, "notes_on_the_results": {"notes": ["Aligned by the mean electrostatic potential, HSE06's valence-band top lies 0.55 eV below r²SCAN's, and its conduction-band bottom 0.21 eV above r²SCAN's, whose gap is 1.04 eV with the supercell's settings. Unless it is said below, a deep level stays put while those edges move, so its depth changes by that edge's shift.", "The level (+1/−1) takes more than one electron at once (negative U), and there the charge 0 lies 0.14 eV higher.", "At a charge of +1, it has 1 Ga at 1.91 Å and 1 Zn at 2.16 Å, where Se had 1 Cu at 2.42 Å, 1 Ga at 2.43 Å and 2 Zn at 2.45 Å (of which 1 Cu is now 3.57 Å away and 1 Zn is now 3.38 Å away), and lies 0.8 Å off the site. At a charge of −1, it has 2 Zn at 1.97 to 2.11 Å and 1 Cu at 2.60 Å, where Se had 1 Cu at 2.42 Å, 1 Ga at 2.43 Å and 2 Zn at 2.45 Å (of which 1 Ga is now 3.00 Å away), and lies 1.0 Å off the site, and one Zn atom has moved 0.8 Å towards the defect's site.", "These energies put the crystal 4 meV per atom above its competing phases of other formulas, which is within the functional's error, so it is taken as level with them, which narrows the chemical potentials' range or fixes them.", "At a charge of −1 the defect can capture a hole from the valence-band top, which frees 1.18 eV. Its luminescence isn't settled, since with the atoms held the charge of 0 didn't stay on the defect, so these numbers are only for information. The atoms then move, by 11.5 amu^½ Å in mass-weighted distance, and give 0.63 eV to phonons, so the emission peaks at 0.54 eV. Of that relaxation, 0.04 eV is the correction for the cell's size, mostly for the ions' polarisation beyond it. The motion and its forces are only those within the cell. By the forces that set off that motion, the phonons' mean energy is 4 meV, and so the Huang–Rhys factor is 148. That makes the band 0.12 eV wide at half its height in the cold, and 0.43 eV at 300 K. The two states' parabolas cross 0.12 eV up, which is the classical barrier to capture without light. Any error in HSE06's gap passes into these energies. This capture is at the level (0/−1), 1.18 eV above the valence-band top and 0.62 eV below the conduction-band bottom. That isn't among the levels above, since the state at a charge of 0 misses being stable by 0.14 eV where it comes nearest. In that state, with one unpaired electron and 42% of the atoms' spin on one Ga, it has 2 Zn at 2.02 Å, where Se had 1 Cu at 2.42 Å, 1 Ga at 2.43 Å and 2 Zn at 2.45 Å (of which 1 Cu is now 3.49 Å away and 1 Ga is now 2.77 Å away), and lies 0.8 Å off the site."]}, "run_times": {"this_property": ["Our DFT code, r²SCAN single point (8 atoms, 75 k-points): 8 s on 4 vCPUs (Intel Xeon 6975P-C).", "Our DFT code, HSE06 single point (8 atoms, 75 k-points): 33 s on 16 vCPUs (AMD EPYC).", "Our DFT code, r²SCAN single point with band energies (8 atoms, 5×5×5 k-mesh, bands at 4 k-points): 11 s on 4 vCPUs (AMD EPYC).", "Our DFT code, r²SCAN DFPT Γ-point phonons, permittivity and Born charges with their ground state (8 atoms, 147 k-points, 8×8×8 k-mesh for the density and further k-points of its own for the field's response): 67 s on 16 vCPUs (AMD EPYC).", "pydefect, finite-size charge corrections, 12 runs: 2 s each on 4 vCPUs (AMD EPYC), summing to 24 s.", "Its runs, timed or not, include those on the perfect crystal, and any on an element, but not those behind its hull of competing phases."]}}